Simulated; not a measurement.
{"formula": "Cr2S3", "space_group": "P-1", "property": "altermagnetism and spin splitting", "method": {"name": "r²SCAN", "program": "dft", "known_error": "Its classing of a given order agreed with a second analysis for all 137 antiferromagnets in our tests, so it is as sure as the calculated order and structure."}, "notes": ["The remaining notes are on the crystal's structure and ground state.", "r²SCAN can choose the wrong magnetic order, or give one to a crystal that really has none."], "caution": "The crystal's structure or ground state is in some doubt; see the notes after the results.", "structure": {"cell": {"a": 6.533, "b": 6.896, "c": 8.126, "alpha": 90.56, "beta": 104.48, "gamma": 105}, "sites": [["Cr", "2i", -0.0022, 0.2568, 0.4774], ["Cr", "2i", 0.3149, 0.0678, 0.8399], ["Cr", "2i", 0.3231, 0.5933, 0.8255], ["Cr", "2i", 0.3281, 0.826, 0.3243], ["S", "2i", 0.0532, 0.7605, 0.8155], ["S", "2i", 0.0582, 0.2689, 0.7872], ["S", "2i", 0.2722, 0.57, 0.5233], ["S", "2i", 0.2756, 0.0652, 0.527], ["S", "2i", 0.3976, 0.0941, 0.1414], ["S", "2i", 0.4114, 0.6093, 0.1334]], "relaxed_in": "r²SCAN", "starting_structure": "a guess, made by putting other elements into another crystal's structure, and relaxing or resizing it with learned potentials"}, "values": {"is_altermagnet": false, "largest_spin_moment_within_a_sphere_μB": 2.64}, "measured": ["Measured on Cr2S3 (β, R-3): ordered moment 1.72 μB (for Cr, 4.2 K, Cr I site).", "Measured on Cr2S3 (hexagonal): ordered moment 2.1 μB (for Cr, neutron diffraction)."], "ground_state": {"method": "r²SCAN", "program": "dft", "energy_above_hull_meV_per_atom": 16, "magnetic_order": "antiferromagnetic"}, "notes_on_the_results": {"notes": ["In the calculated order, spins are opposed in all of the Cr2–Cr4 pairs at 2.91 Å and in all of the Cr1–Cr4 pairs at 2.93 Å. An element's sites are numbered as they come in the structure. The real crystal's pattern can be another.", "It isn't an altermagnet, since an inversion takes one spin's atoms to the other's, which makes the two spins' bands the same at every k-point. None of the orders that were searched is one.", "The remaining notes are on the crystal's structure and ground state.", "The crystal lies 16 meV per atom above another structure of this formula, a measured one (COD 9007441) in space group R-3.", "Against the structure on which the magnetic orders were first compared, the lowest one's relaxation strains the crystal by up to 1.4% and shifts atoms by up to 0.11 Å.", "Without a U, the gap in r²SCAN of a compound with moments on an open d shell can be several times too narrow."]}}